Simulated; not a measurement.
{"formula": "SrNi2Si", "space_group": "Pmmn", "property": "relaxed structure and formation energy", "method": {"name": "r²SCAN", "program": "dft", "known_error": "On alloys and other crystals with few anions or none in our tests, it missed measured formation enthalpies by 0.05 eV per atom and volumes by 1.5% on average."}, "notes": ["A learned potential took the relaxation's first steps, and DFT finished it. No distortion of lower symmetry was looked for, except any that an order of spins or orbitals brings, so the crystal may be unstable against one.", "The hull is built from a list of measured and predicted phases of these elements, in the same method. Most of those were relaxed by a learned potential and then loosely by DFT, which in a few left the potential's cell as it was.", "In our tests the cohesive energies of 22 transition metals missed by 0.4 eV per atom on average, and a compound carries its elements' errors in proportion.", "The states at the Fermi level are averaged over about 0.1 eV."], "structure": {"origin_choice": 2, "cell": {"a": 3.991, "b": 6.469, "c": 5.682}, "sites": [["Sr", "2a", 0.25, 0.25, 0.1187], ["Ni", "4e", 0.25, 0.064, 0.6016], ["Si", "2b", 0.25, 0.75, 0.4028]], "relaxed_in": "r²SCAN", "before_relaxation": {"source": "a calculated one from the Open Quantum Materials Database", "space_group": "Pmmn", "origin_choice": 2, "cell": {"a": 4.022, "b": 6.522, "c": 5.688}, "sites": [["Sr", "2a", 0.25, 0.25, 0.1187], ["Ni", "4e", 0.25, 0.0628, 0.6044], ["Si", "2b", 0.25, 0.75, 0.3988]]}}, "values": {"formation_energy_eV_per_atom": -0.508, "energy_above_hull_meV_per_atom": 0, "cohesive_energy_eV_per_atom": 4.45, "band_gap_eV": 0.0, "states_at_fermi_level_per_eV_per_atom": 0.33, "unenhanced_sommerfeld_coefficient_mJ_per_K2_per_mol_of_atoms": 0.79, "density_g_per_cm3": 5.28, "volume_Å3_per_atom": 18.34, "magnetic_order": "none", "dimensions_of_bonding": 3, "is_polar": false, "nearest_neighbours_Å": {"Ni–Si": 2.32, "Sr–Ni": 3.0}, "neighbours": {"Sr": "8 Ni (2 at 3.00, 2 at 3.17 and 4 at 3.26 Å) and 6 Si (2 at 3.37, 2 at 3.57 and 2 at 3.61 Å)", "Ni": "3 Si (1 at 2.32 and 2 at 2.33 Å), 3 Ni (1 at 2.41 and 2 at 2.45 Å) and 4 Sr (1 at 3.00, 1 at 3.17 and 2 at 3.26 Å)", "Si": "6 Ni (2 at 2.32 and 4 at 2.33 Å) and 6 Sr (2 at 3.37, 2 at 3.57 and 2 at 3.61 Å)"}, "shortest_distances_of_other_pairs_Å": {"Si–Si": 3.96, "Sr–Sr": 3.99}, "lowest_mixture_of_other_formulas": [{"formula": "SrNi5Si3", "space_group": "Cmcm", "share_of_atoms": 0.519, "formation_energy_eV_per_atom": -0.587, "structure_is_from": "Alexandria"}, {"formula": "Sr2Ni2Si", "space_group": "R-3m", "share_of_atoms": 0.385, "formation_energy_eV_per_atom": -0.382, "structure_is_from": "Alexandria"}, {"formula": "Sr2Ni3", "space_group": "P-3m1", "share_of_atoms": 0.096, "formation_energy_eV_per_atom": -0.048, "structure_is_from": "OQMD"}], "energy_above_that_mixture_meV_per_atom": -51}, "notes_on_the_results": {"notes": ["The formation energy is relative to fcc Sr (ferromagnetic in r²SCAN, unlike the real metal; the moments lower it by about 8 meV per atom), ferromagnetic fcc Ni and diamond Si.", "Another structure of this formula, one built by analogy with a form of SrNi₂Ge, in space group P6_3/mmc, lies 13 meV per atom above the crystal.", "The relaxed crystal is itself among the listed phases, one from OQMD.", "No lower state came from starting with parallel spins."]}, "run_times": {"relaxation_and_ground_state": ["r²SCAN single point, 5 runs (8 atoms): from 5 s (210 k-points, light settings) to 34 s (60 k-points, spin-polarised) on 4 vCPUs (AMD EPYC), summing to 88 s.", "r²SCAN relaxation (8 atoms, 280 k-points, 6 steps): 25 s on 16 vCPUs (AMD EPYC).", "r²SCAN single point with band energies (8 atoms, 280 k-points, bands at 256 k-points): 13 s on 16 vCPUs (Intel Xeon).", "Together these used 16 vCPU-minutes."]}}